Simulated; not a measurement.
{"material": "A free film of polar orthorhombic (Pca2₁) ZrO2 with (100) faces, 6 layers of cations thick, in a 1×2 cell, at its crystal's own lattice, bare, doped with 1 × (1 Be for Zr and 1 O vacancy) in the cell", "series": ["A free film of polar orthorhombic (Pca2₁) ZrO2 with (100) faces, 6 layers of cations thick, in a 1×2 cell, at its crystal's own lattice, bare, doped with 1 × (a dopant's neutral group) in the cell. What changes is the dopant.", "A free film of ZrO2, 6 layers of cations thick, with 4 in each, at its crystal's own lattice, doped with 1 × (1 Be for Zr and 1 O vacancy) in the cell. What changes is the phase and its face.", "A free film of a compound in the phase polar orthorhombic (Pca2₁) with (100) faces, 6 layers of cations thick, in a 1×2 cell, at its crystal's own lattice, bare, doped with 1 × (1 Be for the host's cation and 1 O vacancy) in the cell. What changes is the compound."], "method": "Plane-wave PAW DFT in VASP 6.6.1, with static nuclei and a 600 eV cutoff, on a neutral periodic film of Zr23BeO47 with 14 Å of vacuum and a dipole correction. It was cut from the crystal's r²SCAN+rVV10 structure (indexed on a cell of 5.273, 5.062 and 5.085 Å at 90.0°, 90.0° and 90.0°), with a face of 5.062 × 10.169 Å at 90.0°. Energies are on a 2×1 k-mesh that is shifted off Γ. Levels are on a 2×1 one with Γ, which can miss a band's edge, and so are HSE06's energies, as differences from r²SCAN+rVV10's. One-shot HSE06 is HSE06's energy and levels on r²SCAN+rVV10's orbitals, without self-consistency. There is no vibrational energy, substrate or electrode. The cell has 24 cation sites, 4 in each layer, so the dopants aren't dilute. At each depth the learned potential PET-MAD, with an electrostatic term of ours, searched their sites and surroundings, from the undoped film's r²SCAN+rVV10 structure. The dopants stay in the named layers of cations, or for an anion beside them, and anything that only balances their charge may lie about a layer further. The middle is only 2 layers under a face's, so it isn't the bulk. It is both central layers, which dopants may share, so the sign of the vacuum's step there can depend on which the search took. r²SCAN+rVV10 relaxed the lowest few, with every atom free and steps from PET-MAD, and the other functionals' values are single points on the lowest that keeps the phase, or failing that the lowest. For the solution energy the undoped film takes up 1 cation of wurtzite BeO and gives off 1 cation of monoclinic ZrO2. By our own mark, a doped film keeps its phase if the bonds of the half of its cations that lie furthest from the dopants are, as vectors, within 0.16 Å of the undoped film's on average.", "known_errors": ["r²SCAN+rVV10's segregation energies, against 4 estimated from annealed surfaces (Y in ZrO2 and Al2O3, Ca in MgO and Mg in Al2O3): 143% off on average (our mark is 50%), and 3 are too large in size; 4 of 4 have the right sign. This missed our marks. Their trends across dopants, and the solution energies, are unchecked.", "The crystals' ionisation energies in HSE06, one-shot or self-consistent, against 9 from photoemission on oxides and GaN: 7% off on average (our mark is 10%), and 3 are too large in size; the changes between them are 71% off (mark 50%), and 24 of 27 go the right way. This missed our marks.", "A search with twice the effort, from another seed, found a lower form, by over 0.05 eV a cell, in 3 of 35 of the dopants' depths that keep their phase. The largest gain was 1.05 eV a cell, or 70% of their mean solution energy.", "In PBEsol, Quantum ESPRESSO's energies for each area differ from VASP's by 1.1% on average, in 82 of our bare films.", "On average over the 319 of our bare ZrO2 films that had both, one-shot HSE06 differs from self-consistent HSE06 by 0.2% in the energy for each area, +0.05 eV (+0.6%) in the ionisation energy and +0.12 eV (+2.4%) in the gap.", "A dopant's own empty level may be further off. One-shot gaps are wider than self-consistent ones by 10% in TiO2, 32% in CeO2, and within 5% of them in our other compounds that had both.", "A doped film often has several nearly tied forms, and which is lowest can change the vacuum's step by 1 eV, or as much as its whole size."], "doubts": ["Some of these results are doubtful; see the notes after them."], "thickness_at_the_crystal's_density_nm": 1.58, "segregation_energy_eV_per_Be": {"about": "The film's energy with the dopants there, over that with them in its middle.", "in the top layer": {"r²SCAN+rVV10": -1.986, "r²SCAN": -1.834, "PBEsol": -1.868, "LDA": -2.03, "one-shot HSE06": -1.778, "methods_agree_on_the_sign": "yes"}, "in the second layer": {"r²SCAN+rVV10": -0.722, "r²SCAN": -0.675, "PBEsol": -0.865, "LDA": -0.917, "one-shot HSE06": -0.778, "methods_agree_on_the_sign": "yes"}}, "about_the_edges": "Against the vacuum beside each face. The film's own edges are its last filled and first empty levels, wherever in the film they lie.", "the_undoped_film's_own_edges_eV": {"r²SCAN+rVV10": {"top": {"ionisation_energy": 7.57, "electron_affinity": 3.57}, "bottom": {"ionisation_energy": 7.57, "electron_affinity": 3.57}, "gap": 4.01}, "one-shot HSE06": {"top": {"ionisation_energy": 8.34, "electron_affinity": 3.12}, "bottom": {"ionisation_energy": 8.34, "electron_affinity": 3.12}, "gap": 5.21}}, "about_the_sites": "Coordinations are Hoppe's effective ones, with their weighted bond lengths, and charges are Bader's. A vacancy's place is the undoped film's O site that is left over when the others are paired with the doped film's anions. Those often move so that two or more sites share the vacancy, and another of them, a few Å away, could then as well have been given.", "with_the_dopants": {"in the top layer": {"search": "PET-MAD relaxed 579 starts, of which 132 left the phase, and r²SCAN+rVV10 relaxed 3. Of PET-MAD's starts, 7 came from the forms that like dopants or hosts take. The others ended +0.24 and +0.24 eV from this one.", "r²SCAN+rVV10_change_in_the_bonds_far_from_them_A": 0.01, "that_change_in_each_layer_from_the_top_A": [0.6, 0.16, 0.04, 0.01, 0.01, 0.0], "solution_energy_eV_per_Be": {"r²SCAN+rVV10": 0.381, "r²SCAN": 0.368, "PBEsol": 0.25, "LDA": 0.26, "one-shot HSE06": 0.331, "methods_agree_on_the_sign": "yes"}, "change_from_the_undoped_film_in_the_top's_vacuum_over_the_bottom's_eV": {"r²SCAN+rVV10": 0.08, "r²SCAN": 0.08, "PBEsol": 0.06, "LDA": 0.06}, "the_film's_own_edges_eV": {"r²SCAN+rVV10": {"top": {"ionisation_energy": 7.44, "electron_affinity": 3.64}, "bottom": {"ionisation_energy": 7.36, "electron_affinity": 3.56}, "gap": 3.8}, "one-shot HSE06": {"top": {"ionisation_energy": 8.2, "electron_affinity": 3.2}, "bottom": {"ionisation_energy": 8.12, "electron_affinity": 3.12}, "gap": 5.0}}, "r²SCAN+rVV10_sites": [{"what": "Be", "depth_under_the_top_layer_A": 0.24, "coordination": 3.3, "bond_A": 1.638, "bader_charge_e": 1.74}, {"what": "O vacancy", "depth_under_the_top_layer_A": -1.2, "distances_to_those_before_A": [3.21]}]}, "in the second layer": {"search": "PET-MAD relaxed 631 starts, of which 338 left the phase, and r²SCAN+rVV10 relaxed 5. Of PET-MAD's starts, 11 came from the forms that like dopants or hosts take. The others ended +0.23, +0.23, +0.35 and +0.53 eV from this one.", "r²SCAN+rVV10_change_in_the_bonds_far_from_them_A": 0.02, "that_change_in_each_layer_from_the_top_A": [0.67, 0.59, 0.09, 0.03, 0.01, 0.01], "solution_energy_eV_per_Be": {"r²SCAN+rVV10": 1.646, "r²SCAN": 1.527, "PBEsol": 1.253, "LDA": 1.374, "one-shot HSE06": 1.332, "methods_agree_on_the_sign": "yes"}, "change_from_the_undoped_film_in_the_top's_vacuum_over_the_bottom's_eV": {"r²SCAN+rVV10": 0.24, "r²SCAN": 0.25, "PBEsol": 0.21, "LDA": 0.22}, "the_film's_own_edges_eV": {"r²SCAN+rVV10": {"top": {"ionisation_energy": 7.83, "electron_affinity": 3.82}, "bottom": {"ionisation_energy": 7.58, "electron_affinity": 3.57}, "gap": 4.01}, "one-shot HSE06": {"top": {"ionisation_energy": 8.6, "electron_affinity": 3.38}, "bottom": {"ionisation_energy": 8.35, "electron_affinity": 3.12}, "gap": 5.22}}, "r²SCAN+rVV10_sites": [{"what": "Be", "depth_under_the_top_layer_A": 3.14, "coordination": 3.9, "bond_A": 1.667, "bader_charge_e": 1.74}, {"what": "O vacancy", "depth_under_the_top_layer_A": 1.47, "distances_to_those_before_A": [3.15]}]}, "in the middle": {"search": "PET-MAD relaxed 581 starts, of which 518 left the phase, and r²SCAN+rVV10 relaxed 5. Of PET-MAD's starts, 9 came from the forms that like dopants or hosts take. The others ended -0.50 (out of the phase), -0.38 (out of the phase), +1.69 and +1.81 eV from this one.", "r²SCAN+rVV10_change_in_the_bonds_far_from_them_A": 0.11, "that_change_in_each_layer_from_the_top_A": [0.31, 0.39, 0.6, 0.19, 0.06, 0.03], "solution_energy_eV_per_Be": {"r²SCAN+rVV10": 2.368, "r²SCAN": 2.202, "PBEsol": 2.118, "LDA": 2.29, "one-shot HSE06": 2.11, "methods_agree_on_the_sign": "yes"}, "change_from_the_undoped_film_in_the_top's_vacuum_over_the_bottom's_eV": {"r²SCAN+rVV10": -0.22, "r²SCAN": -0.22, "PBEsol": -0.19, "LDA": -0.19}, "the_film's_own_edges_eV": {"r²SCAN+rVV10": {"top": {"ionisation_energy": 7.37, "electron_affinity": 3.56}, "bottom": {"ionisation_energy": 7.58, "electron_affinity": 3.77}, "gap": 3.81}, "one-shot HSE06": {"top": {"ionisation_energy": 8.13, "electron_affinity": 3.12}, "bottom": {"ionisation_energy": 8.35, "electron_affinity": 3.33}, "gap": 5.02}}, "r²SCAN+rVV10_sites": [{"what": "Be", "depth_under_the_top_layer_A": 5.65, "coordination": 3.0, "bond_A": 1.565, "bader_charge_e": 1.73}, {"what": "O vacancy", "depth_under_the_top_layer_A": 4.15, "distances_to_those_before_A": [2.77]}]}}, "r²SCAN+rVV10_structure_with_the_dopants_in_the_top_layer": {"cell_A": [[5.062, 0.0, 0.0], [0.0, 10.169, 0.0], [0.0, 0.0, 29.4]], "fractional_positions": {"O": "0.4574 0.0030 0.7613; 0.0451 0.2761 0.7551; 0.9546 0.7732 0.7488; 0.9267 0.0339 0.7010; 0.9911 0.5530 0.6999; 0.5208 0.2454 0.6919; 0.4011 0.7491 0.6891; 0.5327 0.4849 0.6713; 0.4527 0.0009 0.6708; 0.0019 0.2787 0.6627; 0.9189 0.7913 0.6615; 0.0702 0.5396 0.6092; 0.0536 0.0381 0.6087; 0.5533 0.2469 0.5967; 0.5271 0.7448 0.5954; 0.5301 0.9948 0.5842; 0.5415 0.4966 0.5822; 0.0525 0.7865 0.5710; 0.0765 0.2935 0.5703; 0.9461 0.0412 0.5192; 0.9491 0.5399 0.5184; 0.4778 0.2441 0.5055; 0.4723 0.7454 0.5050; 0.4734 0.9946 0.4937; 0.4778 0.4947 0.4930; 0.9459 0.7908 0.4805; 0.9504 0.2891 0.4801; 0.0610 0.0385 0.4283; 0.0618 0.5381 0.4281; 0.5372 0.2446 0.4158; 0.5343 0.7446 0.4157; 0.5330 0.9941 0.4020; 0.5339 0.4941 0.4016; 0.0586 0.7854 0.3906; 0.0620 0.2864 0.3903; 0.9634 0.0286 0.3367; 0.9639 0.5285 0.3365; 0.4869 0.2436 0.3275; 0.4859 0.7438 0.3274; 0.4877 0.9927 0.3075; 0.4880 0.4927 0.3074; 0.9681 0.7721 0.3004; 0.9687 0.2720 0.3003; 0.0079 0.0048 0.2441; 0.0080 0.5048 0.2440; 0.4991 0.2410 0.2387; 0.4989 0.7411 0.2387", "Zr": "0.2504 0.1257 0.7255; 0.6791 0.8779 0.7230; 0.8243 0.3790 0.7135; 0.7392 0.1146 0.6412; 0.7456 0.6215 0.6388; 0.2563 0.8654 0.6305; 0.2996 0.3774 0.6293; 0.2668 0.1195 0.5502; 0.2697 0.6192 0.5488; 0.7362 0.8700 0.5400; 0.7501 0.3673 0.5391; 0.7409 0.1183 0.4594; 0.7433 0.6196 0.4589; 0.2684 0.8683 0.4495; 0.2724 0.3683 0.4494; 0.2662 0.1198 0.3683; 0.2663 0.6196 0.3682; 0.7444 0.8683 0.3594; 0.7460 0.3682 0.3593; 0.7481 0.1224 0.2755; 0.7484 0.6224 0.2754; 0.2620 0.8670 0.2705; 0.2622 0.3671 0.2704", "Be": "0.1074 0.7018 0.7099"}}, "notes_on_the_results": {"doubts": ["PET-MAD hasn't shown that the film with the dopants in the second layer returns to its phase with the host's own atoms put back, so its values may include a lasting rearrangement of the host.", "The film with the dopants in the middle is only metastable. Another, in which the bonds far from them change by 0.26 Å, lies 0.50 eV a cell lower in r²SCAN+rVV10. No barrier towards the lower film was calculated, so this one may only rest on a shoulder on the way there.", "PET-MAD hasn't shown that the film with the dopants in the middle returns to its phase with the host's own atoms put back, so its values may include a lasting rearrangement of the host.", "With the dopants in the middle, the bonds of a face's layer change by 0.31 Å, though the film passes our mark, so the values that count from it include that rearrangement.", "The undoped film may have such a lower form too, whether or not its own record has found one, so this doesn't show that the dopants cause it."]}, "run_times": ["a crystal's r²SCAN+rVV10 relaxation in VASP, with steps from PET-MAD, 2 runs (12 atoms): 274 to 1,361 s each on 16 vCPUs (AMD EPYC).", "a search of the faces with the learned potential PET-MAD, 4 runs (36 to 72 atoms): 157 to 364 s each on 16 vCPUs (AMD EPYC, Intel Xeon).", "a film's r²SCAN+rVV10 relaxation in VASP, with steps from PET-MAD, 17 runs (36 to 72 atoms): 661 to 2,174 s each on 16 vCPUs (AMD EPYC, Intel Xeon).", "a search of the dopants' sites with the learned potential PET-MAD, 12 runs (71 atoms): 262 to 600 s each on 32 vCPUs (AMD EPYC, Intel Xeon).", "a search of the dopants' sites with the learned potential PET-MAD, 5 runs (71 atoms): 30 to 159 s each on 8 vCPUs (AMD EPYC).", "a film's single points in VASP, in r²SCAN+rVV10, r²SCAN, PBEsol and the LDA, with Bader's charges by critic2, 4 runs (71 to 72 atoms): 1,778 to 2,102 s each on 16 vCPUs (AMD EPYC).", "a film's one-shot HSE06 single point in VASP, after one in r²SCAN+rVV10, 4 runs (71 to 72 atoms): 815 to 1,552 s each on 16 vCPUs (AMD EPYC, Intel Xeon).", "a crystal's single points in VASP, in r²SCAN+rVV10, r²SCAN, PBEsol and the LDA, with Bader's charges by critic2, 2 runs (4 to 24 atoms): 53 to 497 s each on 8 vCPUs (AMD EPYC).", "a crystal's one-shot HSE06 single point in VASP, after one in r²SCAN+rVV10 (24 atoms): 267 s on 16 vCPUs (AMD EPYC).", "a crystal's r²SCAN+rVV10 relaxation in VASP, with steps from PET-MAD (4 atoms): 88 s on 8 vCPUs (AMD EPYC).", "a crystal's one-shot HSE06 single point in VASP, after one in r²SCAN+rVV10, 2 runs (4 to 12 atoms): 38 to 197 s each on 8 vCPUs (AMD EPYC).", "a crystal's single points in VASP, in r²SCAN+rVV10, r²SCAN, PBEsol and the LDA, with Bader's charges by critic2 (12 atoms): 179 s on 16 vCPUs (AMD EPYC)."]}